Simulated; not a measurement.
{"property": "core-level binding energies and their shifts (XPS)", "surface": "α-cristobalite SiO₂(101) with 4.9 single silanols per nm²", "species": "What this step leaves on the surface.", "step": "Co-reactant's ligand exchange, on α-cristobalite SiO₂(101) with 4.9 single silanols per nm²: first Hf(NEt₂)₄ binds at O–H and loses NEt₂ as HNEt₂; and in this step H₂S replaces the grafted group's NEt₂ with SH, releasing HNEt₂", "equation": "O–Hf(NEt₂)₃* + H₂S → O–Hf(NEt₂)₂(SH)* + HNEt₂", "notation": "A star marks what is bound to the surface. The atoms before a grafted atom count the surface's hydrogens that its ligands have taken, and it may be bonded to more. NEt₂ is diethylamido.", "molecules": ["Hf(NEt₂)₄, tetrakis(diethylamido)hafnium", "H₂S, hydrogen sulfide", "HNEt₂, diethylamine"], "structure_from": "r²SCAN+rVV10 in our DFT code relaxed it, after a search with a learned potential. Nothing here shows that the step occurs, and the product may have lower forms.", "series": ["Core levels after a step on α-cristobalite SiO₂(101) with 4.9 single silanols per nm²: first M(NEt₂)₄ binds at O–H and loses NEt₂ as HNEt₂; and in this step H₂S replaces the grafted group's NEt₂ with SH, releasing HNEt₂, changing the central atom M", "Core levels after a step on α-cristobalite SiO₂(101) with 4.9 single silanols per nm²: first HfL₄ binds at O–H and loses L as HL; and in this step H₂S replaces the grafted group's L with SH, releasing HL, changing the ligand L", "Core levels after a step on α-cristobalite SiO₂(101) with 4.9 single silanols per nm²: first Hf(NEt₂)₄ binds at O–H and loses NEt₂ as HNEt₂; and in this step HY replaces the grafted group's NEt₂ with Y, releasing HNEt₂, changing the molecule HY"], "slab": "The slab was cut from the bulk crystal, with two sheets of tetrahedra. Its lowest layers are held at the bulk's places, and their cut bonds are capped with H. Its top was annealed with the learned potential PET-MAD-S 1.6, and r²SCAN+rVV10 then chose among several forms. Here its cell has 64 O, 32 Si, 36 H, Hf, 8 C, 2 N and S in all, on 1.63 nm², which makes 0.61 of the added species per nm².", "definition": "A binding energy is the energy that takes one electron out of that atom's core shell, with the other electrons relaxed and the nuclei held, as in the main line of an X-ray photoelectron spectrum (XPS). It counts from the clean face's vacuum level, with the substrate's own lines held where they are on the clean face, as spectra are aligned in practice. A measured spectrum counts from the sample's Fermi level, and so lies several eV lower, so it's the distances between the lines here, the substrate's included, that compare with one. A shift is this line less the other, so that a positive one is a higher binding energy. Its initial-state part is the change in the depth of the shell's Kohn–Sham level without a hole, and its final-state part is the rest, which is negative where the hole is better screened. Satellites, multiplets and vibrations are left out.", "method": "Plane-wave PAW DFT in VASP 6.6.1, in r²SCAN, HSE06 and PBEsol, all on that one structure, with a cutoff of 450 eV, real-space projectors, Gaussian smearing of 0.05 eV, the Γ point, and the Coulomb kernel cut off across the vacuum. The PAW files are O, Si_GW, H, Hf_sv_GW, C, N_GW and S_GW. Each energy is the difference of two self-consistent total energies, with and without the hole (ΔSCF). The hole is spherical and has no spin, and the rest of the core is frozen. The runs have no spin. The electron leaves the slab. Our own classical correction turns the thin slab, with a hole in every cell, into a thick solid with one hole. It treats the hole as a charge in a layered dielectric (after Komsa and Pasquarello, Phys. Rev. Lett. 110, 095505, 2013), whose permittivity is the slab's own answer to a field in r²SCAN. With a hole the bands' fillings are held, with few or no empty bands, so VASP's warnings of too few bands and of their order are expected. The energy is minimised until a step gains under 3 meV, or for at most 16 steps (twice, if those still gain over 30), in PBEsol from the ground state's orbitals, and then in each other functional from the last one's. That aims at the state which grows out of the ground state, though where the hole pulls an empty level down, electrons can drift into it. Charges are Bader's, from critic2, and count the hole's own. They're only a rough guide to a shift, since a hole makes its atom's basin swell, and the border between two atoms of one element moves easily. So a species' gain of Bader electrons overstates what the hole draws from the slab, most of all where its atom is bonded to the surface. A bond here is a distance within about 0.4 Å of the sum of two covalent radii.", "scale": "The calculation gives only differences, so each functional is made to match one measured line of each element, which no shift depends on: Hf 4f7/2 at 14.2 eV from the Fermi level in hafnium (as given by the X-Ray Data Booklet), with HSE06 made to match r²SCAN on HfCl4 gas instead; S 2p3/2 at 170.2 eV in H2S gas (as given by Jolly, 1980); N 1s at 405.52 eV in NH3 gas (as given by Jana and Herbert, 2023); C 1s at 290.84 eV in CH4 gas (as given by Wang and Chong, 2025); O 1s at 539.9 eV in H2O gas (as given by Ozaki et al., 2016); Si 2p3/2 at 107.1 eV in SiH4 gas (our estimate from the 107.3 eV that Ozaki et al., 2016 give for Si 2p, which we take for the doublet's centre). ", "known_errors": "Our lab check was on OH, water and small molecules on oxides, half of them on TiO₂. r²SCAN missed 14 measured shifts between two lines of one element in one sample by 0.30 eV on average, or 11% of their mean size (HSE06 by 0.31 eV and PBEsol by 0.29 eV), and by 1.1 at most, and had the right sign in 14 of the 14 of 0.2 eV or more. It missed 4 distances between lines of unlike elements by 0.34 eV on average, or 0.16% (HSE06 by 0.26 eV and PBEsol by 0.53 eV), and by 0.5 at most. That met our own marks. It had no case like this one, with such a species on this sort of substrate, so these values' errors may be larger. A transition metal's own line in a compound is less sure: r²SCAN missed 6 measured shifts of Ti, Cr, Fe and Co between gases by 0.45 eV on average, or 18% (HSE06 by 0.30 eV). The scale of Hf is set in a metallic crystal, and carries over to other materials less well. On such scales r²SCAN's binding energies of gases were off from measurements by -0.1 to +0.1 eV for Sn, -1.2 to -0.3 eV for Ti, -1.1 to -0.3 eV for Cr, +0.3 to +0.4 eV for Fe and +0.2 to +0.9 eV for Co (at most 0.3%), and no other element was tested. A distance between such a line and another element's has that error too, and shifts between like compounds should be surer. On the molecules by which we chose the PAW files, r²SCAN's shifts differed on average from those of all-electron PySCF, whose whole core relaxes, by 0.04 eV for Hf (2%; 3 molecules; 0.25 eV in the final-state part alone), 0.29 eV for S (6%; 6 molecules; 0.05 eV in the final-state part alone), 0.04 eV for N (1%; 8 molecules; 0.02 eV in the final-state part alone), 0.05 eV for C (1%; 10 molecules; 0.03 eV in the final-state part alone), 0.03 eV for O (2%; 8 molecules; 0.05 eV in the final-state part alone) and 0.18 eV for Si (7%; 6 molecules; 0.11 eV in the final-state part alone). In tests on a few insulators and semiconductors, a line moved by 0.03 eV on average and 0.16 at most with the holes twice as far apart, at the same coverage (21 holes, in PBEsol); by 0.03 eV on average and 0.10 at most with a thicker slab (9 holes, in PBEsol); by 0.01 eV on average and 0.08 at most with a finer k-mesh (15 holes, in PBEsol); by 0.03 eV on average and 0.13 at most with a cutoff of 600 eV and exact projectors (9 holes, in r²SCAN). Between our thin slabs of one compound, the distance of the substrate's own lines from each other varies by up to about 0.4 eV (0.7 in SrTiO₃). No shift of a surface species from a free molecule was checked against measurements, and such a one also has the error of the face's vacuum level. The lines are for this coverage, and include the field of the species in the other cells. In three PBEsol tests outside metals, a quarter of the coverage moved a line by 0.14 to 0.37 eV, or 14 to 27% of the species' change to the vacuum level. A line also depends on its structure: bonds 0.02 Å shorter moved one molecule's Hf 4f by 0.22 eV.", "substrate": {"about": "Its own lines are of a hole on one atom near the clean slab's middle, which is only 4 Å under its outermost atoms, moved by their initial-state shifts to the mean of that element's atoms there.", "binding_energy_eV": {"Si 2p3/2": {"r²SCAN": 108.64, "HSE06": 108.69, "PBEsol": 108.4}, "O 1s": {"r²SCAN": 537.97, "HSE06": 537.95, "PBEsol": 537.94}}, "electronic_permittivity_in_the_slab's_middle_in_r²SCAN": 2.2, "change_of_the_vacuum_level_from_the_clean_face's_in_r²SCAN_eV": -0.19}, "lines": [{"line": "Hf 4f7/2", "atom": "Hf1", "which_is": "Hf in C8H21HfN2S, bonded to 2 N and S, and to 2 O of the surface", "atoms_like_it_with_itself": 1, "bond_lengths_ang": {"N": [2.01, 2.03], "S": [2.51], "surface O": [1.98, 2.47]}, "height_over_the_clean_face's_outermost_heavy_atom_ang": 1.4, "binding_energy_eV": {"r²SCAN": 20.98, "HSE06": 20.97, "PBEsol": 20.67}, "shifts": [{"from": "free Hf(NEt2)4's Hf bonded to 4 N", "eV": {"r²SCAN": 0.93, "HSE06": 0.93, "PBEsol": 0.9}, "initial-state_part_in_r²SCAN_eV": 1.33, "final-state_part_in_r²SCAN_eV": -0.4}], "in_r²SCAN": {"bader_charge_without_and_with_the_hole_e": [2.38, 2.37], "species'_gain_of_bader_electrons_with_the_hole": 0.21, "correction_for_the_hole's_images_already_included_eV": 2.26}}, {"line": "S 2p3/2", "atom": "S2", "which_is": "S in C8H21HfN2S, bonded to H and Hf", "atoms_like_it_with_itself": 1, "bond_lengths_ang": {"H": [1.35], "Hf": [2.51]}, "hydrogen_bonds": ["accepted from O, 2.14 Å from the H"], "height_over_the_clean_face's_outermost_heavy_atom_ang": 1.9, "binding_energy_eV": {"r²SCAN": 167.44, "HSE06": 167.49, "PBEsol": 167.47}, "shifts": [{"from": "free H2S's S bonded to 2 H", "eV": {"r²SCAN": -2.76, "HSE06": -2.71, "PBEsol": -2.73}, "initial-state_part_in_r²SCAN_eV": -0.78, "final-state_part_in_r²SCAN_eV": -1.98}], "in_r²SCAN": {"bader_charge_without_and_with_the_hole_e": [-0.51, -0.31], "species'_gain_of_bader_electrons_with_the_hole": 0.14, "correction_for_the_hole's_images_already_included_eV": 2.24}}, {"line": "N 1s", "atom": "N3", "which_is": "N in C8H21HfN2S, bonded to 2 C and Hf", "atoms_like_it_with_itself": 2, "bond_lengths_ang": {"C": [1.46, 1.47], "Hf": [2.01]}, "height_over_the_clean_face's_outermost_heavy_atom_ang": 2.6, "binding_energy_eV": {"r²SCAN": 402.59, "HSE06": 402.64, "PBEsol": 402.8}, "shifts": [{"from": "free Hf(NEt2)4's N bonded to 2 C and Hf", "eV": {"r²SCAN": 0.04, "HSE06": 0.02, "PBEsol": 0.06}, "initial-state_part_in_r²SCAN_eV": 0.59, "final-state_part_in_r²SCAN_eV": -0.55}], "in_r²SCAN": {"bader_charge_without_and_with_the_hole_e": [-1.26, -1.2], "species'_gain_of_bader_electrons_with_the_hole": 0.11, "range_of_the_like_atoms'_initial-state_shifts_from_this_one_eV": [0.0, 0.07], "correction_for_the_hole's_images_already_included_eV": 2.3}}, {"line": "C 1s", "atom": "C4", "which_is": "C in C8H21HfN2S, bonded to 2 H, N and C", "atoms_like_it_with_itself": 4, "bond_lengths_ang": {"H": [1.1, 1.1], "N": [1.47], "C": [1.53]}, "height_over_the_clean_face's_outermost_heavy_atom_ang": 2.1, "binding_energy_eV": {"r²SCAN": 290.49, "HSE06": 290.53, "PBEsol": 290.51}, "shifts": [{"from": "free Hf(NEt2)4's C bonded to 2 H, N and C (the mean of 8 such atoms, at 290.67 eV in r²SCAN, which lie from 290.57 to 290.90)", "eV": {"r²SCAN": -0.18, "HSE06": -0.19, "PBEsol": -0.18}, "initial-state_part_in_r²SCAN_eV": 0.32, "final-state_part_in_r²SCAN_eV": -0.5}], "in_r²SCAN": {"bader_charge_without_and_with_the_hole_e": [0.44, -0.73], "species'_gain_of_bader_electrons_with_the_hole": 0.07, "range_of_the_like_atoms'_initial-state_shifts_from_this_one_eV": [-0.04, 0.28], "correction_for_the_hole's_images_already_included_eV": 2.27}}, {"line": "C 1s", "atom": "C5", "which_is": "C in C8H21HfN2S, bonded to 3 H and C", "atoms_like_it_with_itself": 4, "bond_lengths_ang": {"H": [1.09, 1.09, 1.09], "C": [1.53]}, "height_over_the_clean_face's_outermost_heavy_atom_ang": 5.0, "binding_energy_eV": {"r²SCAN": 289.84, "HSE06": 289.84, "PBEsol": 289.86}, "shifts": [{"from": "free Hf(NEt2)4's C bonded to 3 H and C", "eV": {"r²SCAN": -0.15, "HSE06": -0.16, "PBEsol": -0.12}, "initial-state_part_in_r²SCAN_eV": 0.22, "final-state_part_in_r²SCAN_eV": -0.37}], "in_r²SCAN": {"bader_charge_without_and_with_the_hole_e": [-0.03, -1.1], "species'_gain_of_bader_electrons_with_the_hole": 0.09, "range_of_the_like_atoms'_initial-state_shifts_from_this_one_eV": [-0.03, 0.33], "correction_for_the_hole's_images_already_included_eV": 2.49}}, {"line": "O 1s", "atom": "O6", "which_is": "surface O bonded to H and Si, and to Hf of the species", "atoms_like_it_with_itself": 1, "bond_lengths_ang": {"H": [0.97], "Si": [1.65], "species Hf": [2.47]}, "height_over_the_clean_face's_outermost_heavy_atom_ang": 0.0, "binding_energy_eV": {"r²SCAN": 538.86, "HSE06": 538.87, "PBEsol": 538.74}, "shifts": [{"from": "the substrate's own line", "eV": {"r²SCAN": 0.88, "HSE06": 0.92, "PBEsol": 0.79}, "initial-state_part_in_r²SCAN_eV": 0.87, "final-state_part_in_r²SCAN_eV": 0.01}], "in_r²SCAN": {"bader_charge_without_and_with_the_hole_e": [-1.49, -0.94], "correction_for_the_hole's_images_already_included_eV": 2.13}}, {"line": "O 1s", "atom": "O7", "which_is": "surface O bonded to Si, and to Hf of the species", "atoms_like_it_with_itself": 1, "bond_lengths_ang": {"Si": [1.6], "species Hf": [1.98]}, "height_over_the_clean_face's_outermost_heavy_atom_ang": -0.3, "binding_energy_eV": {"r²SCAN": 536.37, "HSE06": 536.35, "PBEsol": 536.4}, "shifts": [{"from": "the substrate's own line", "eV": {"r²SCAN": -1.6, "HSE06": -1.61, "PBEsol": -1.54}, "initial-state_part_in_r²SCAN_eV": -0.89, "final-state_part_in_r²SCAN_eV": -0.71}], "in_r²SCAN": {"bader_charge_without_and_with_the_hole_e": [-1.48, -0.84], "correction_for_the_hole's_images_already_included_eV": 2.13}}], "agreement_of_the_functionals": {"shifts_whose_sign_they_agree_on": 6, "shifts_whose_sign_they_disagree_on": 0, "other_shifts_within_0.1_eV_of_zero_in_one_or_more": 1, "their_mean_span": "0.05 eV, or 6% of the shifts' mean size"}, "clean_face's_top_atoms'_binding_energies_in_r²SCAN_eV": ["O bonded to H and Si, 0.3 Å deep: 538.52", "O bonded to 2 Si, 1.3 Å deep: 538.13", "O bonded to 2 Si, 1.9 Å deep: 538.04", "O bonded to 2 Si, 2.9 Å deep: 537.98"], "structure": {"about": "In Å, with z along the outward normal. The atoms with lines are numbered, and the rest of the species and the slab's nearest atoms follow.", "cell_ang": [[12.857, 0.0, 0.0], [-2.052, 12.692, 0.0], [0.0, 0.0, 25.0]], "atoms": ["Hf1 0.00 0.00 0.00", "S2 0.59 2.38 0.53", "N3 -1.58 0.06 1.24", "C4 -2.81 0.69 0.76", "C5 -1.40 0.69 3.64", "O6 2.04 0.08 -1.38", "O7 -1.03 -0.31 -1.66", "C -3.88 -0.31 0.34", "C -1.67 -0.41 2.62", "H -3.50 -0.96 -0.46", "H -4.18 -0.95 1.17", "H -4.77 0.20 -0.03", "H -3.21 1.38 1.52", "H -2.56 1.32 -0.11", "H -0.93 -1.21 2.76", "H -2.65 -0.86 2.80", "H -2.11 1.52 3.52", "H -1.51 0.31 4.66", "H -0.40 1.09 3.51", "C -0.44 -3.24 0.18", "C 0.75 -2.87 1.05", "N 1.07 -1.46 0.91", "C 2.21 -1.03 1.72", "C 3.56 -1.59 1.27", "H -1.34 -2.68 0.46", "H -0.67 -4.31 0.27", "H -0.22 -3.04 -0.86", "H 0.54 -3.09 2.11", "H 1.60 -3.49 0.76", "H 2.04 -1.31 2.77", "H 2.27 0.07 1.70", "H 4.36 -1.25 1.94", "H 3.83 -1.25 0.27", "H 3.57 -2.68 1.28", "H 1.58 2.61 -0.35", "H 2.38 -0.82 -1.24", "Si -1.38 -0.85 -3.12", "Si 2.39 0.81 -2.82", "H -1.00 3.11 -0.71", "H -3.92 2.99 -1.35", "O -1.72 3.40 -1.31", "O 1.08 1.68 -3.15", "O -0.56 -2.22 -3.39", "O -0.93 0.26 -4.22", "O 2.62 -0.33 -3.94", "O 2.56 -3.30 -1.71", "H 3.46 -3.32 -1.37", "O 3.67 1.79 -2.69", "O -2.94 -1.24 -3.36", "O -1.74 -4.56 -2.71", "Si -0.68 -3.80 -3.68", "O -5.48 -1.38 -2.70", "O 0.79 -4.40 -3.39", "O 5.76 -3.10 -1.37", "O -4.83 2.99 -1.66", "Si -4.39 -0.62 -3.64", "Si -0.12 1.66 -4.24", "O -4.28 0.95 -3.28", "O 4.78 -1.53 -3.13"]}, "run_times": ["the ground state of a slab in VASP, in PBEsol and then r²SCAN and then HSE06, with its answer to a field (144 atoms): 2,557 s on 16 vCPUs (AMD EPYC).", "a core hole of a slab in VASP, in PBEsol and then r²SCAN and then HSE06, 7 runs (144 atoms): 1,077 to 1,414 s each on 16 vCPUs (AMD EPYC, Intel Xeon)."]}